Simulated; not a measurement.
{"formula": "LiY2Ti2O5S2", "space_group": "Immm", "property": "orbital make-up of the electronic states", "method": {"name": "r²SCAN, with Löwdin's projections of the states", "program": "our DFT code", "known_error": "In our tests on 61 crystals, our DFT code and VASP agreed within 0.05 eV on a centre and 1 point on a share nine times in ten, but another choice of orbitals often changes a share by 10 to 60% of itself, and typically moves a centre by 0.1 eV, or by 0.3 for an early metal's d and 0.7 for a metal's p."}, "notes": ["Our DFT code projects the states on free atoms' orbitals, made orthogonal by Löwdin's method, and our own script averages over energy, so counts and shares are approximate.", "A shell's centre is the mean energy of the middle 80% of its filled states, over all its element's atoms, and its marks are the means around their 10% and 90% points. Its count includes its share of the bonds, so a formally empty shell has one too.", "What a shell has below the lowest energy that is counted, as in the 2s bands of N, O and F, is left out, so its count can be short.", "Energies are from the Fermi level, and states are counted down to −12 eV. A shell may have gaps between its marks, so its centre is a mean and needn't be a level. Weight in a distant band can pull a mark far out, and the centre too.", "Densities of states are of both spins, and are converged to about 5%, except beside narrow peaks and in dips. Those at the Fermi level are averaged over about 0.1 eV, so beside a steep edge they take in its tail.", "The rest of the states lies in shells that aren't named, such as most elements' outer s, or in no orbital, as between the atoms. Most metals' empty p shells aren't projected on, so their neighbours' counts and shares take in part of that weight.", "The d shell of Y is wide enough to take in part of the neighbours' states, so its weight in the filled states and at the Fermi level can be too high.", "The remaining notes are on the crystal's structure and ground state.", "Without a U, r²SCAN can turn an insulating oxide or halide with moments into a metal."], "caution": "The crystal's structure or ground state is in some doubt; see the notes after the results.", "values": {"filled_shells": {"Y 4d": {"electrons_per_atom": 1.3, "centre_eV": -5.14, "lower_mark_eV": -7.1, "upper_mark_eV": -3.1}, "Ti 3d": {"electrons_per_atom": 2.1, "centre_eV": -5.61, "lower_mark_eV": -7.4, "upper_mark_eV": -0.4}, "O 2p": {"electrons_per_atom": 5.0, "centre_eV": -6.03, "lower_mark_eV": -7.4, "upper_mark_eV": -4.2}, "S 3p": {"electrons_per_atom": 4.8, "centre_eV": -4.01, "lower_mark_eV": -6.1, "upper_mark_eV": -2.9}}, "states_at_the_fermi_level_per_eV_per_atom": 0.15, "mean_states_per_eV_per_atom_in_ranges_from_the_fermi_level": {"−1.5 to 0 eV": 0.056, "−0.3 to 0 eV": 0.12, "0 to 0.3 eV": 0.29, "0 to 1.5 eV": 0.53}, "shares_at_the_fermi_level_percent": {"Ti 3d": 84, "O 2p": 7, "Y 4d": 6, "S 3p": 1, "the rest": 1}, "states_at_the_fermi_level_per_eV_per_atom_of_its_element": {"Y 4d": 0.054, "Ti 3d": 0.74, "O 2p": 0.024, "S 3p": 0.011}}, "structure": {"cell": {"a": 3.839, "b": 3.929, "c": 22.213}, "sites": [["Li", "2a", 0, 0, 0], ["Y", "4j", 0.5, 0, 0.1642], ["Ti", "4j", 0.5, 0, 0.415], ["O", "2d", 0.5, 0, 0.5], ["O", "4i", 0, 0, 0.0925], ["O", "4i", 0, 0, 0.3978], ["S", "4j", 0.5, 0, 0.2957]], "relaxed_in": "r²SCAN", "starting_structure": "a measured one from the Crystallography Open Database"}, "ground_state": {"method": "r²SCAN", "program": "our DFT code", "energy_above_hull_meV_per_atom": 46, "magnetic_order": "ferromagnetic", "kind_of_order_is_decided_in_this_method": false}, "notes_on_the_results": {"notes": ["Within 1.5 eV of the Fermi level the density of states, per eV and atom and averaged over about 0.1 eV, is highest (0.73) at +1.35 eV. Unaveraged, it is under 0.002, as in a gap or a very light band, from about −2.17 to −0.82 eV.", "The remaining notes are on the crystal's structure and ground state.", "The magnetic order is undecided, since the lowest states are too close to rank with confidence. DFT often gives a metal weak moments that the real one lacks, so this one's may not be real.", "The ground state's Fermi level lies about 0.8 eV above a gap of about 1.4 eV, with 1 electron between them for every 12 atoms."]}, "run_times": {"this_property": ["Our DFT code, r²SCAN single point with density of states, 2 runs (12 atoms, 17×17×17 k-mesh for the density of states, spin-polarised): 1.9 min (9×9×9 k-mesh) and 4.3 min (14×14×14 k-mesh) on 16 vCPUs (AMD EPYC)."]}}